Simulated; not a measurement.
{"formula": "CoPt2", "space_group": "Immm", "property": "magnetic moments under pressure", "method": {"name": "r²SCAN, from cells of slightly less and more volume with the shape and atoms relaxed, at 0 K", "program": "dft", "known_error": "In our tests of r²SCAN on three strongly magnetic metals, the net moment's fall with pressure was within 12% of the measured one in two of them, but three times too small in YFe₂, and in 29 crystals whose d ln m/d ln V was 1 or more, another meta-GGA found no magnetic order in half, and typically differed by a factor of two in the rest."}, "notes": ["The values leave out spin–orbit coupling.", "The remaining notes are on the crystal's structure and ground state.", "r²SCAN puts the magnetic metals Cr, Fe and Co too low in energy beside many of their compounds, so one that has been made can seem unstable, most of all where that element is among its competing phases.", "r²SCAN can give a metal moments that are too large, or that the real one lacks, and can choose the wrong order."], "caution": "Some of these results are doubtful; see the notes after them.", "structure": {"cell": {"a": 2.708, "b": 3.774, "c": 8.272}, "sites": [["Co", "2a", 0, 0, 0], ["Pt", "4i", 0, 0, 0.3391]], "relaxed_in": "r²SCAN", "starting_structure": "a calculated one from the Alexandria database"}, "values": {"log_moment_slope_with_log_volume": null, "hydrostatic_bulk_modulus_GPa": null}, "ground_state": {"method": "r²SCAN", "program": "dft", "energy_above_hull_meV_per_atom": 51, "magnetic_order": "ferromagnetic"}, "notes_on_the_results": {"notes": ["Under pressure the cell's shape doesn't follow smoothly, so the numbers that follow may be far off, and don't count as results. With 2% less and more volume (steps of 0.02 in ln V), and the shape and atoms relaxed, in the same magnetic order, the pressure changes by +5.07 and −3.39 GPa, which is a bulk modulus of 212 GPa. Each 1% of volume changes a by 0.30%, b by 0.36% and c by 0.34%. The integral of the spin density's size, which is 1.05 μB per atom, changes by −0.75% when squeezed and by −0.17% when stretched. Those make no single slope, as where the spin state changes. The squeezed side alone gives a d ln m/d ln V of 0.37 and the stretched side −0.08, and neither counts as a result.", "Its elastic constants didn't settle whether the structure is mechanically stable, and these results are for it with its symmetry kept.", "The remaining notes are on the crystal's structure and ground state.", "The crystal lies 51 meV per atom above another structure of this formula, one from Alexandria in space group I4/mmm."]}, "run_times": {"this_property": ["r²SCAN relaxation in a fixed cell, 8 runs (3 atoms, 4,608 k-points, spin-polarised): from 22 s to 47 s (both of those: 3 steps) on 16 vCPUs (Intel Xeon), summing to 3.9 min."]}}